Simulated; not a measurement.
{"formula": "Nb2S9", "space_group": "P-1", "property": "point defect", "of": {"defect": "S vacancy", "site": ["S", "2i", 0.3978, 0.0927, 0.2061]}, "method": {"name": "r²SCAN+rVV10 supercell at one k-point, searched from several starting structures in PBEsol, corrected for its size, and set against HSE06's band edges", "program": "VASP 6.6.1, with our DFT code for the band edges and the permittivity, and pydefect 0.10.1 for the correction", "known_error": "Seven anion vacancies' levels were 0.6 eV from measured ones on average; formation energies were 0.5 eV off for Schottky and Frenkel pairs, nearly all in halides, and a like calculation of neutral oxygen vacancies was 0.8 eV off."}, "notes": ["The remaining notes are on the crystal's structure and ground state.", "The gap in r²SCAN+rVV10 is typically 20 to 30% too narrow, by our tests."], "caution": "Some of these results are doubtful; see the notes after them.", "values": {"stable_charges": null, "transition_levels": null, "formation_energy_with_fermi_level_at_valence_band_top_eV": null, "formation_energy_with_fermi_level_in_mid_gap_eV": null}, "structure": {"cell": {"a": 7.793, "b": 8.143, "c": 7.886, "alpha": 98.66, "beta": 91.12, "gamma": 94.31}, "sites": [["Nb", "2i", 0.0921, 0.1371, 0.1006], ["Nb", "2i", 0.4133, 0.3958, 0.3591], ["S", "2i", 0.0087, 0.5847, 0.7934], ["S", "2i", 0.0323, 0.8592, 0.1928], ["S", "2i", 0.0916, 0.3104, 0.4102], ["S", "2i", 0.1781, 0.0031, 0.8114], ["S", "2i", 0.2301, 0.4304, 0.084], ["S", "2i", 0.3503, 0.6933, 0.4632], ["S", "2i", 0.3978, 0.0927, 0.2061], ["S", "2i", 0.4258, 0.3343, 0.6635], ["S", "2i", 0.4398, 0.7371, 0.8947]], "relaxed_in": "r²SCAN+rVV10", "starting_structure": "a guess, made by putting other elements into another crystal's structure, and relaxing or resizing it with learned potentials"}, "ground_state": {"method": "r²SCAN+rVV10", "program": "our DFT code", "energy_above_hull_meV_per_atom": 26, "magnetic_order": "none"}, "notes_on_the_results": {"notes": ["Charges from +2 to −4 were calculated, in a supercell of 66 atoms whose images lie 11.2 Å apart. There, at one mean-value k-point, away from Γ, VASP relaxed 13 defect structures with PBEsol, and then, with r²SCAN+rVV10, the best at each charge that the defect held. A relaxation stops, often at its first step in the second functional, once it is predicted to gain under 4 meV more in the first or 8 meV in the second, and that gain is counted. One that runs out of steps may have up to 50 meV left. The size correction (after Kumagai and Oba) uses a static permittivity of 5.3 to 9.1 by axis. Of three sites it is on the one that is lowest at a charge of 0, by 0.00 and 0.01 eV in PBEsol. Its other charges were started only there, and on another site its levels may differ. Of the nine sites that S has, only three were calculated.", "The band edges are HSE06's, by our DFT code, 2.0 eV apart. Aligned by the mean electrostatic potential, HSE06's valence-band top lies 0.35 eV below r²SCAN+rVV10's, and its conduction-band bottom 0.37 eV above r²SCAN+rVV10's, whose gap is 1.33 eV with the supercell's settings. Unless it is said below, a deep level stays put while those edges move, so its depth changes by that edge's shift.", "The defect's levels aren't settled, since at a charge of −4 the whole cell rearranged. Started from the same rearrangement, the perfect supercell gains nothing that matters in PBEsol, so the rearrangement is the defect's own, and reaches too far for this cell.", "The study goes on without counting those runs of the defect, so none of the numbers below is settled. That leaves no calculated state at a charge of −4, though one there may be stable. It may lie far lower, so any formation energy below may be far too high, and any charge beyond those that were calculated is a guess. As the Fermi level rises through the gap, the defect's charge goes from +1 to 0, then −2, then −3. (+1/0) lies 0.26 eV above the valence-band top and 1.78 eV below the conduction-band bottom. (0/−2) lies 1.05 eV above the valence-band top and 0.99 eV below the conduction-band bottom. It takes more than one electron at once (negative U), and there the charge −1 lies 0.15 eV higher. (−2/−3) lies 1.37 eV above the valence-band top and 0.67 eV below the conduction-band bottom.", "At a charge of 0, one S atom nearby moves 1.5 Å, to lie between two empty sites, and then has 2 Nb at 2.38 to 2.52 Å. At a charge of +1, with one unpaired electron and 73% of the atoms' spin on two Nb, one S atom nearby moves 1.6 Å, into the empty site (so that the vacancy is then on that atom's site), and then has 2 Nb at 2.31 to 2.55 Å. At a charge of −2, one S atom nearby moves 1.2 Å, to lie between two empty sites, and then has 1 S at 2.08 Å and 1 Nb at 2.50 Å, while 2 other S atoms move 0.7 to 1.0 Å. At a charge of −3, with one unpaired electron and 72% of the atoms' spin on two S, one S atom nearby moves 2.3 Å, to lie between two empty sites, and then has 1 S at 2.06 Å and 1 Nb at 2.48 Å, while one other S atom moves 2.2 Å towards the site.", "Formation energy, not settled: 0.93 eV with the Fermi level in mid-gap (0.67 eV at the valence-band top and −1.73 eV at the conduction-band bottom), under the conditions of growth that favour the defect most, with a chemical potential, counted from the element at 0 K, of 0.00 eV for S, in equilibrium with elemental S. Where the energy is below zero, the defect would form until it had moved the Fermi level. These energies put the crystal 26 meV per atom above its competing phases of other formulas, which is within the functional's error, so it is taken as level with them, which narrows the chemical potentials' range or fixes them.", "At a charge of −1 the defect can capture an electron from the conduction-band bottom, which frees 1.14 eV. Its luminescence isn't settled, since its levels aren't, so these numbers are only for information. The atoms then move, by 9.9 amu^½ Å in mass-weighted distance, and give 0.78 eV to phonons, so the emission peaks at 0.36 eV. Of that relaxation, 0.07 eV is the correction for the cell's size, mostly for the ions' polarisation beyond it. The motion and its forces are only those within the cell. By the forces that set off that motion, the phonons' mean energy is 22 meV, and so the Huang–Rhys factor is 36. That makes the band 0.31 eV wide at half its height in the cold, and 0.49 eV at 300 K. The two states' parabolas cross 0.04 eV up, which is the classical barrier to capture without light. Any error in HSE06's gap passes into these energies. This capture is at the level (−1/−2), 0.90 eV above the valence-band top and 1.14 eV below the conduction-band bottom. That isn't among the levels above, since the state at a charge of −1 misses being stable by 0.15 eV where it comes nearest. In that state, with one unpaired electron and 70% of the atoms' spin on two S, one S atom nearby moves 1.5 Å, to lie between two empty sites, and then has 2 Nb at 2.39 to 2.51 Å.", "At a charge of −4 at least one starting structure didn't settle, or rearranged the whole cell, and is left out.", "These further numbers aren't settled. A state at a charge of −4 isn't counted, since the whole cell rearranged. If it is counted, then by r²SCAN+rVV10's own states, at +2, +1, 0, −1, −2, −3 and −4, the uncounted state at a charge of −4 misses being stable by 0.24 eV.", "At a charge of +1 the vacancy has moved from the site that is named to a neighbouring one, which may be of another kind. Only the nearest neighbours are listed, so longer bonds may be left out."]}, "run_times": {"this_property": ["Our DFT code, r²SCAN single point (22 atoms, 3×3×3 k-mesh): 8 s on 4 vCPUs (AMD EPYC).", "Our DFT code, r²SCAN single point (22 atoms, 90 k-points): 12 s on 16 vCPUs (AMD EPYC).", "Our DFT code, r²SCAN single point with band energies, 3 runs (22 atoms, 3×3×3 k-mesh): from 7 s (bands at 15 k-points) to 18 s (bands at 107 k-points) on 16 vCPUs (AMD EPYC), summing to 35 s.", "Our DFT code, HSE06 single point with band energies (22 atoms, 36 k-points, bands at 3 k-points): 4.4 min on 32 vCPUs (AMD EPYC).", "Our DFT code, r²SCAN single point with band energies (22 atoms, 48 k-points, bands at 4 k-points): 10 s on 16 vCPUs (AMD EPYC).", "Our DFT code, r²SCAN DFPT Γ-point phonons, permittivity and Born charges with their ground state (22 atoms, 48 k-points, further k-points of its own for the field's response): 2.6 min on 16 vCPUs (AMD EPYC).", "pydefect, finite-size charge corrections, 18 runs: 2 to 4 s each on 4 vCPUs, summing to 46 s.", "Its runs, timed or not, include those on the perfect crystal, and any on an element, but not those behind its hull of competing phases."]}}